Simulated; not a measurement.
{"formula": "Sb2Se3", "space_group": "R-3c", "property": "orbital make-up of the electronic states", "method": {"name": "r²SCAN+rVV10, with Löwdin's projections of the states", "program": "our DFT code", "known_error": "In our tests on 61 crystals, our DFT code and VASP agreed within 0.05 eV on a centre and 1 point on a share nine times in ten, but another choice of orbitals often changes a share by 10 to 60% of itself, and typically moves a centre by 0.1 eV, or by 0.3 for an early metal's d and 0.7 for a metal's p."}, "notes": ["Our DFT code projects the states on free atoms' orbitals, made orthogonal by Löwdin's method, and our own script averages over energy, so counts and shares are approximate.", "A shell's centre is the mean energy of the middle 80% of its filled states, over all its element's atoms, and its marks are the means around their 10% and 90% points. Its count includes its share of the bonds, so a formally empty shell has one too.", "Energies are from the valence-band top, and states are counted down to −17 eV. A shell may have gaps between its marks, so its centre is a mean and needn't be a level. Weight in a distant band can pull a mark far out, and the centre too.", "The shares of the highest filled and the lowest empty state are means over any states that are degenerate with them. Those within 0.3 eV can differ, since a flatter band nearby can outweigh that state.", "The rest of the states lies in shells that aren't named, such as most elements' outer s, or in no orbital, as between the atoms.", "These states are calculated without spin–orbit coupling, which would split Sb 5p and Se 4p, and could mix or swap the make-up of the band edges.", "The remaining notes are on the crystal's structure and ground state.", "The ground state's two gaps alone don't show whether spin–orbit coupling has inverted the bands."], "caution": "The crystal's structure or ground state is in some doubt; see the notes after the results.", "structure": {"cell": {"a": 7.324, "c": 19.223}, "sites": [["Sb", "12c", 0, 0, 0.1577], ["Se", "18e", 0.2922, 0, 0.25]], "relaxed_in": "r²SCAN+rVV10", "starting_structure": "a calculated one from the Alexandria database"}, "values": {"filled_shells": {"Sb 5s": {"electrons_per_atom": 1.9, "centre_eV": -9.06, "lower_mark_eV": -13.2, "upper_mark_eV": -1.9}, "Sb 5p": {"electrons_per_atom": 2.4, "centre_eV": null, "lower_mark_eV": null, "upper_mark_eV": -2.6}, "Se 4p": {"electrons_per_atom": 4.5, "centre_eV": -3.21, "lower_mark_eV": -6.6, "upper_mark_eV": -1.2}}, "shares_within_0.3_eV_of_the_valence_band_top_percent": {"Se 4p": 68, "Sb 5s": 23, "Sb 5p": 7, "the rest": 2}, "shares_within_0.3_eV_of_the_conduction_band_bottom_percent": {"Sb 5p": 68, "Se 4p": 19, "Sb 5s": 1, "the rest": 12}, "shares_of_the_highest_filled_state_percent": {"Se 4p": 72, "Sb 5s": 25, "Sb 5p": 1, "the rest": 1}, "shares_of_the_lowest_empty_state_percent": {"Sb 5p": 79, "Se 4p": 8, "Sb 5s": 1, "the rest": 12}}, "ground_state": {"method": "r²SCAN+rVV10", "program": "our DFT code", "energy_above_hull_meV_per_atom": 115, "magnetic_order": "none"}, "notes_on_the_results": {"notes": ["Part of Sb 5p lies far down, among the s bands, which pull its lower mark down to −12.0 eV, and can pull its centre too, which comes out at −4.96 eV, so neither is given as a value.", "The remaining notes are on the crystal's structure and ground state.", "The crystal lies 115 meV per atom above another structure of this formula, a measured one (COD 1537807) in space group Pnma, whose strongest bonds, judged by their lengths, form chains.", "In r²SCAN+rVV10, a gap as narrow as this crystal's is often half the real one, or less."]}, "run_times": {"this_property": ["Our DFT code, r²SCAN+rVV10 single point with density of states (10 atoms, 5×5×5 k-mesh, 9×9×9 k-mesh for the density of states): 11 s on 16 vCPUs (AMD EPYC)."]}}